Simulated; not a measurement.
{"formula": "CaRh4In3", "space_group": "P4/mmm", "property": "plasma frequency and Fermi velocity", "method": {"name": "r²SCAN", "program": "The DFT code and BoltzTraP2 26.3.1", "known_error": "In our tests on 28 metals, its plasma frequencies missed the measured ones by 13% in the median and were mostly too high, most of all in the magnets Fe and FeSn, at 1.7 and 2.6 times the measured."}, "notes": ["BoltzTraP2 interpolated the bands from 144 irreducible k-points. The sums over the Fermi surface are at 300 K, without spin–orbit coupling. The plasma frequency is Drude's, unscreened. All electrons are taken to have one mean free path λ, which isn't calculated. Correlations that make electrons heavier are left out."], "values": {"plasma_frequency_eV": 3.85, "rms_fermi_velocity_1e5_m_per_s": 7.82, "resistivity_times_mean_free_path_1e-16_ohm_m2": 27.4, "lowest_plasma_frequency_eV": 3.51, "highest_plasma_frequency_eV": 4.01, "resistivity_times_mean_free_path_along_best_axis_1e-16_ohm_m2": 26.1, "resistivity_times_mean_free_path_along_worst_axis_1e-16_ohm_m2": 30.4}, "structure": {"cell": {"a": 4.568, "c": 6.521}, "sites": [["Ca", "1a", 0, 0, 0], ["Rh", "4i", 0, 0.5, 0.2643], ["In", "1b", 0, 0, 0.5], ["In", "1c", 0.5, 0.5, 0], ["In", "1d", 0.5, 0.5, 0.5]], "relaxed_in": "r²SCAN", "starting_structure": "a calculated one from the Alexandria database"}, "ground_state": {"method": "r²SCAN", "program": "dft", "energy_above_hull_meV_per_atom": 0, "magnetic_order": "none"}, "notes_on_the_results": {"notes": ["The plasma frequency is 4.01 eV in the ab plane and 3.51 along c, with a root mean square of 3.85. On their own k-mesh, these sums have 0.16 states per eV and atom at the Fermi level.", "The resistivity times λ is 26.1 × 10⁻¹⁶ Ω m² in the ab plane and 30.4 along c, with a harmonic mean of 27.4."]}, "run_times": {"this_property": ["r²SCAN single point with band energies, 2 runs (8 atoms, 360 k-points): 15 s (bands at 60 k-points) and 16 s (bands at 144 k-points) on 4 vCPUs (AMD EPYC).", "r²SCAN single point with band energies (8 atoms, 360 k-points, bands at 320 k-points): 11 s on 16 vCPUs (AMD EPYC).", "BoltzTraP2, band interpolation and Boltzmann transport, 2 runs (8 atoms, 7 bands): 12 s (144 irreducible k-points) and 13 s (60 irreducible k-points) on 4 vCPUs (AMD EPYC).", "Together these used 6.7 vCPU-minutes."]}}